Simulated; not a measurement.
{"formula": "SnTeSe3", "space_group": "P6_3mc", "property": "electric field gradients and quadrupole couplings", "method": {"name": "r²SCAN+rVV10", "program": "dft", "known_error": "These runs use's own PAW data, which differ from the ground state's."}, "notes": ["The gradients are for atoms at rest. Vzz is the tensor's principal value of largest size. A site's number counts its element's sites in the structure's order.", "Spin–orbit coupling is left out, which can move the gradients at and beside Sn and Te. In our tests it moved some heavy elements' by next to nothing, and Bi's in Bi₂Se₃ by over half."], "caution": "Some of these results are doubtful; see the notes after them.", "structure": {"cell": {"a": 4.018, "c": 19.672}, "sites": [["Sn", "2b", "1/3", "2/3", 0], ["Te", "2a", 0, 0, 0.2012], ["Se", "2a", 0, 0, 0.4247], ["Se", "2b", "1/3", "2/3", 0.2832], ["Se", "2b", "1/3", "2/3", 0.6154]], "relaxed_in": "r²SCAN+rVV10", "starting_structure": "a calculated one from the Alexandria database"}, "values": {"sites": {"Sn": {"Vzz_1e21_V_per_m2": -6.71, "asymmetry": 0.0}, "Te": {"Vzz_1e21_V_per_m2": -0.41, "asymmetry": 0.0}, "Se1": {"Vzz_1e21_V_per_m2": -0.94, "asymmetry": 0.0, "Vzz_axis": "along c"}, "Se2": {"Vzz_1e21_V_per_m2": -0.96, "asymmetry": 0.0, "Vzz_axis": "along c"}, "Se3": {"Vzz_1e21_V_per_m2": 5.07, "asymmetry": 0.0, "Vzz_axis": "along c"}}}, "ground_state": {"method": "r²SCAN+rVV10", "program": "dft", "energy_above_hull_meV_per_atom": 102, "magnetic_order": "none"}, "notes_on_the_results": {"notes": ["By Löwdin's projections in the DFT code, Se1's p orbital along the axis of Vzz holds 1.52 electrons, and the two across it 1.45 each on average; Se2's p orbital along the axis of Vzz holds 1.46 electrons, and the two across it 1.44 each on average; Se3's p orbital along the axis of Vzz holds 1.44 electrons, and the two across it 1.48 each on average. These counts move charge from anions to cations, so they compare only between sites with like neighbours, and to about 0.03 electron. In our tests an imbalance of under 0.2 electron followed the gradient poorly.", "At Sn and Te, a coarser mesh of k-points may change the gradient by up to a quarter, or by 0.04 × 10²¹ V/m² where it is small.", "The remaining notes are on the crystal's structure and ground state.", "The ground state's bands, in r²SCAN+rVV10, touch or overlap only slightly, and that functional can close a real gap."]}, "run_times": {"this_property": ["r²SCAN+rVV10 single point with electric field gradients (10 atoms, 2,000 k-points): 88 s on 4 vCPUs (Intel Xeon).", "r²SCAN+rVV10 single point with electric field gradients on a coarser k-mesh as a check (10 atoms, 1,024 k-points): 1.8 min on 4 vCPUs (Intel Xeon).", "r²SCAN+rVV10 single point (10 atoms, 162 k-points): 34 s on 4 vCPUs (AMD EPYC).", "Together these used 15 vCPU-minutes."]}}